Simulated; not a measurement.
{"formula": "WTe2", "space_group": "P2_1/m", "property": "electric field gradients and quadrupole couplings", "method": {"name": "r²SCAN+rVV10", "program": "dft", "known_error": "In our tests on 74 crystals, 83 quadrupole couplings of various elements lay typically 10% from the measured ones, and within 25% four times in five, though small ones can be far off."}, "notes": ["The gradients are for atoms at rest. Vzz is the tensor's principal value of largest size. A site's number counts its element's sites in the structure's order.", "Spin–orbit coupling is left out, which can move the gradients at and beside W and Te. In our tests it moved some heavy elements' by next to nothing, and Bi's in Bi₂Se₃ by over half.", "We haven't compared a gradient at W1 and W2 with measurement, so the known error doesn't cover it."], "caution": "Some of these results are doubtful; see the notes after them.", "structure": {"cell": {"a": 6.277, "b": 3.5, "c": 14.393, "beta": 91.55}, "sites": [["W", "2e", 0.1781, 0.25, 0.0075], ["W", "2e", 0.6772, 0.25, 0.4927], ["Te", "2e", 0.0673, 0.25, 0.3988], ["Te", "2e", 0.4287, 0.25, 0.6445], ["Te", "2e", 0.5804, 0.25, 0.1011], ["Te", "2e", 0.9118, 0.25, 0.8555]], "relaxed_in": "r²SCAN+rVV10", "starting_structure": "a calculated one from the Alexandria database"}, "values": {"sites": {"W1": {"Vzz_1e21_V_per_m2": -17.1, "asymmetry": 0.79}, "W2": {"Vzz_1e21_V_per_m2": -17.1, "asymmetry": 0.78}, "Te1": {"Vzz_1e21_V_per_m2": -24.6, "asymmetry": 0.86, "Vzz_axis": "at 70° to its shortest bond (to W)"}, "Te2": {"Vzz_1e21_V_per_m2": 12.8, "asymmetry": 0.94, "Vzz_axis": "along b"}, "Te3": {"Vzz_1e21_V_per_m2": -24.6, "asymmetry": 0.86, "Vzz_axis": "at 70° to its shortest bond (to W)"}, "Te4": {"Vzz_1e21_V_per_m2": 12.8, "asymmetry": 0.97}}}, "ground_state": {"method": "r²SCAN+rVV10", "program": "dft", "energy_above_hull_meV_per_atom": 0, "magnetic_order": "none"}, "notes_on_the_results": {"notes": ["By Löwdin's projections, Te1's p orbital along the axis of Vzz holds 1.55 electrons, and the two across it 1.33 each on average; Te2's p orbital along the axis of Vzz holds 1.28 electrons, and the two across it 1.41 each on average; Te3's p orbital along the axis of Vzz holds 1.55 electrons, and the two across it 1.33 each on average. These counts move charge from anions to cations, so they compare only between sites with like neighbours, and to about 0.03 electron. In our tests such counts followed large changes of a gradient, but not always those of about 10%.", "At W1 and W2, a coarser mesh of k-points may change the gradient by up to a quarter, or by 0.04 × 10²¹ V/m² where it is small.", "Where the asymmetry is near 1, Vzz's sign and axis say little.", "The remaining notes are on the crystal's structure and ground state.", "The ground state's bands, in r²SCAN+rVV10, touch or overlap only slightly, and that functional can close a real gap."]}, "run_times": {"this_property": ["r²SCAN+rVV10 single point with electric field gradients, 2 runs (12 atoms): 18 s (288 k-points) and 32 s (576 k-points) on 16 vCPUs (AMD EPYC).", "r²SCAN+rVV10 single point (12 atoms, 288 k-points): 21 s on 16 vCPUs (AMD EPYC).", "Together these used 19 vCPU-minutes."]}}